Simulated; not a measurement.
{"formula": "LaY2C6", "space_group": "C2/m", "property": "Bader charges", "method": {"name": "r²SCAN, with Bader's analysis of the density", "program": "our DFT code", "known_error": "In our tests on over 100 crystals, our DFT code's and VASP's mean charges of an element differed by 0.01 e in the median, and by about 0.3 e at most, in perchlorates, where our DFT code's match a calculation with all the electrons."}, "notes": ["A Bader charge is not an oxidation state: in a salt it's usually smaller, and in an alloy it also counts how the atoms share the space.", "Our own script averages the atoms' charges, and gives any maximum of the density on a bond between two like atoms of a non-metal or metalloid to those atoms.", "Electrons between the atoms, as in an electride, count as an atom's unless the density has a maximum there."], "structure": {"cell": {"a": 7.408, "b": 3.746, "c": 9.799, "beta": 98.54}, "sites": [["La", "2a", 0, 0, 0], ["Y", "4i", 0.3326, 0, 0.3391], ["C", "4i", 0.0704, 0, 0.4685], ["C", "4i", 0.2649, 0, 0.8497], ["C", "4i", 0.4012, 0, 0.7814]], "relaxed_in": "r²SCAN", "starting_structure": "a calculated one from the Materials Project"}, "values": {"mean_charges_e": {"La": 1.79, "Y": 1.98, "C": -0.96}, "mean_basin_volumes_Å3": {"La": 20.2, "Y": 13.9, "C": 14.4}}, "ground_state": {"method": "r²SCAN", "program": "our DFT code", "energy_above_hull_meV_per_atom": 46, "magnetic_order": "none"}, "run_times": {"this_property": ["Our DFT code, r²SCAN single point with Bader charges (9 atoms, 735 k-points): 10 s on 16 vCPUs (AMD EPYC)."]}}